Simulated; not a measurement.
{"formula": "Cs3Bi2PuS6", "space_group": "C2/m", "property": "refractive index and optical absorption", "method": {"name": "r²SCAN+rVV10 by independent particles, moved to HSE06's gap, without excitons, local fields, phonons or spin–orbit coupling", "program": "dft", "known_error": "In our test on PbTe, whose gap spin–orbit coupling nearly closes, this method falsely made it a solar cell of 28% efficiency."}, "notes": ["Spin–orbit coupling, which is left out, splits a partly filled f shell, and may change the gap and this spectrum markedly.", "The onsets share the error of HSE06's gap. We have no test on such magnets, and in our tests on four magnetic dioxides of actinides HSE06 missed the measured gap by 0.3 eV on average.", "Coordinates of k are in the reciprocal axes of the conventional cell.", "The remaining notes are on the crystal's structure and ground state.", "A partly filled 5f shell has several states in r²SCAN, and a calculation can end in one that is up to 0.1 eV per atom above the lowest, with another gap and another ranking of the magnetic orders.", "r²SCAN puts the filled 5f levels of plutonium too high and the empty ones too low, so the real gap may be much wider than r²SCAN's.", "The ground state's two gaps alone don't show whether spin–orbit coupling has inverted the bands.", "With spin–orbit coupling a gap in r²SCAN+rVV10 is usually too narrow, unless the bands are inverted, so it needn't be nearer the real one than the gap without.", "r²SCAN+rVV10 can choose the wrong magnetic order, or give one to a crystal that really has none."], "caution": "Some of these results are doubtful; see the notes after them.", "structure": {"cell": {"a": 7.235, "b": 12.5, "c": 8.368, "beta": 106.82}, "sites": [["Cs", "2a", 0, 0, 0], ["Cs", "4g", 0, 0.3311, 0], ["Bi", "4h", 0, 0.1665, 0.5], ["Pu", "2d", 0, 0.5, 0.5], ["S", "4i", 0.2318, 0, 0.6905], ["S", "8j", 0.2283, 0.3349, 0.6881]], "relaxed_in": "r²SCAN+rVV10", "starting_structure": "a calculated one from the Alexandria database"}, "values": {"refractive_index_at_long_wavelengths": 2.37, "electronic_permittivity": 5.62, "refractive_index_at_589_nm": 2.49, "refractive_index_at_589_nm_by_polarisation": {"perpendicular to the ab plane": 2.37, "along a": 2.55, "along b": 2.56}, "birefringence_at_long_wavelengths": 0.151, "birefringence_at_589_nm": 0.19, "abbe_number": null, "onset_of_direct_absorption_at_1_per_μm_eV": 3.26, "onset_above_band_gap_eV": 0.87, "onset_of_direct_absorption_at_10_per_μm_eV": 4.07, "direct_absorption_at_589_nm_per_μm": 0, "efficiency_of_an_ideal_solar_cell_0.5_μm_thick_by_direct_absorption_percent": 4.1}, "ground_state": {"method": "r²SCAN+rVV10", "program": "dft", "energy_above_hull_meV_per_atom": 0, "magnetic_order": "ferromagnetic", "kind_of_order_is_decided_in_this_method": false}, "notes_on_the_results": {"notes": ["Spin–orbit coupling takes much of r²SCAN+rVV10's gap, so this spectrum, which lacks it, may be far from the real one.", "Every transition is moved up by 1.47 eV, which makes the least direct gap 2.49 eV, as in HSE06. The band gap in HSE06 is 2.39 eV, and without phonons nothing is absorbed between the two.", "The transition across r²SCAN+rVV10's least direct gap, at the zone-boundary point k = (0.5, 0.5, 0), is forbidden or nearly so: its Kane energy 2|p|²/m is under 0.01 eV. The first transition at that point whose mean Kane energy is 1 eV or more lies 2.29 eV higher.", "Direct absorption that is under 1 per μm, but can still matter in a thick piece, begins at the least direct gap of 2.49 eV.", "Some polarisation reaches 1 per μm at 2.81 eV, but from 2.88 to 3.21 eV none does, and only at 3.46 eV do they all. The first polarisation lies along b and the last along c, 90° apart. In between, the strongest absorption falls back to 0.18 per μm, at 2.98 eV.", "Up to 9 eV, the mean ε₂, smoothed by 0.1 eV, has peaks of 14 at 5.4 eV and 14 at 6.0 eV.", "The mean index rises by 0.1065 from 656 to 486 nm, for an Abbe number of 14.0, which doesn't count, since the crystal absorbs at or near those wavelengths.", "Sunlight (AM1.5G) offers 7.6 mA/cm² above the band gap of 2.39 eV, of which a film 500 nm thick on a mirror, with no reflection at its front, absorbs 2.2 by direct transitions. With only the radiative loss of a perfect absorber with that gap, a film's efficiency would be 4.1%. That is as uncertain as the absorption near the edge.", "The shift exceeds the gap that it corrects, so the strength of the absorption near the edge is uncertain. Where that absorption is strong, the index is uncertain too, even at long wavelengths. In a magnet one shift for all transitions is crude, and those within an ion's own shell, which colour many such crystals, are missing. With Bi and Pu, spin–orbit coupling could lower the edge by anything from almost nothing to about 1.2 eV, and no value from this spectrum is corrected for that. If p, d or f levels of Bi and Pu form a band edge, spin–orbit coupling mixes them, which can brighten a weak or forbidden transition, though not one that parity forbids, and can shrink the spread between polarisations. r²SCAN+rVV10 misplaces the f levels of Pu, so the transitions from or to them are unreliable.", "A weaker band lies below the main absorption, and the onset at 1 per μm may be either's.", "The remaining notes are on the crystal's structure and ground state.", "The ground state's moments on plutonium are the spins alone, without the orbital moments that spin–orbit coupling brings. The real moments on plutonium, and their order, may be quite different, or they may vanish.", "The magnetic order is undecided, since the lowest states are too close to rank with confidence.", "The magnetic order is in doubt, since the runs that ranked the orders may have filled the orbitals differently."]}, "run_times": {"this_property": ["HSE06 single point with band energies, 2 runs (12 atoms, 3×3×3 k-mesh, bands at 6 k-points, spin-polarised): 3.4 to 3.5 min each on 16 vCPUs (AMD EPYC).", "PBEsol+U single point, 3 runs (12 atoms, 8 k-points, spin-polarised): 14 to 58 s each on 4 vCPUs (Intel Xeon), summing to 1.7 min.", "PBEsol+U search for the lowest filling of the orbitals (12 atoms, 8 k-points, spin-polarised, light settings): 2.5 min on 4 vCPUs (Intel Xeon).", "r²SCAN+rVV10 single point with independent-particle optics, 2 runs (12 atoms, 100 k-points, spin-polarised): 2.2 min (1 k-point for the optics, 32 empty bands) and 12 min (76 empty bands, k·p interpolation between the k-points) on 16 vCPUs (Intel Xeon).", "Together these used 5.9 vCPU-hours."]}}